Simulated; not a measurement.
{"formula": "Ag2In2SeS3", "space_group": "C2", "property": "Seebeck coefficient against doping and temperature", "of": {"carriers": "electrons"}, "method": {"name": "Boltzmann equation at a constant relaxation time, on HSE06's bands with spin–orbit coupling, as our own script fitted them to its levels and r²SCAN's", "program": "The DFT code and BoltzTraP2 26.3.1", "known_error": "In our tests on 16 doped crystals with gaps under 1 eV in r²SCAN, it missed 66 measured coefficients by 20 μV/K in the median, and nine in ten by under 70."}, "notes": ["BoltzTraP2 interpolated the bands from 358 k-points that symmetry leaves distinct, and misses further points near the edges by about 1 meV.", "Each mass is that of one parabolic band with as many electrons and the same conductivity or Seebeck coefficient.", "The values without an axis are for grains of all orientations side by side. In so low a symmetry the axes are the conductivity's principal ones, which are found anew at each doping and temperature.", "While one sign of carrier conducts, the coefficient depends on how the relaxation time changes with energy, and not on its length. The second set of values has scattering in proportion to the density of states, which in doped crystals missed measurements by more, nearly always falling short, and sometimes had the wrong sign.", "The highest power factor is sought among the dopings of 10¹⁷ to 10²¹ per cm³ that give the coefficient the carriers' own sign, and leave the Fermi level within 0.5 eV of the gap.", "Doping only moves the Fermi level in the static crystal's bands, which is crude at 10²¹ per cm³. Phonon drag and polarons are left out, and whether the crystal can be so doped or so heated isn't calculated.", "The remaining notes are on the crystal's structure and ground state.", "r²SCAN+rVV10 puts Cu's and Ag's filled d levels too high, so such a compound's gap is typically 0.6 to 1.1 eV too narrow, and can close."], "caution": "Some of these results are doubtful; see the notes after them.", "structure": {"cell": {"a": 12.827, "b": 5.879, "c": 5.974, "beta": 117.4}, "sites": [["Ag", "4c", 0.1346, 0, 0.8647], ["In", "4c", 0.1251, 0.4866, 0.377], ["Se", "2a", 0, 0.7459, 0], ["S", "2b", 0, 0.2502, 0.5], ["S", "4c", 0.2479, 0.2338, 0.2631]], "relaxed_in": "r²SCAN+rVV10", "starting_structure": "a calculated one from the Open Quantum Materials Database"}, "values": {"net_doping_per_cm3": [1e+18, 1e+19, 1e+20, 1e+21], "seebeck_coefficient_microvolt_per_K": {"300 K": [-253, -94, -26, null], "600 K": [-344, -163, -52, null], "900 K": [-401, -213, -77, null]}, "seebeck_coefficient_with_scattering_by_density_of_states_microvolt_per_K": {"300 K": [-202, -57, -7, null], "600 K": [-287, -111, -16, null], "900 K": [-339, -153, -27, null]}, "seebeck_coefficient_by_axis_microvolt_per_K": {"best conducting": {"300 K": [-252, -94, -26, null], "600 K": [-344, -163, -52, null], "900 K": [-401, -213, -77, null]}, "second": {"300 K": [-253, -94, -26, null], "600 K": [-344, -163, -52, null], "900 K": [-401, -213, -77, null]}, "third": {"300 K": [-253, -94, -26, null], "600 K": [-344, -164, -52, null], "900 K": [-402, -214, -77, null]}}, "conductivity_over_relaxation_time_1e18_per_ohm_m_s": {"300 K": [0.18, 1.6, 12, null], "600 K": [0.16, 1.5, 11, null], "900 K": [0.15, 1.4, 11, null]}, "conductivity_over_relaxation_time_by_axis_1e18_per_ohm_m_s": {"best conducting": {"300 K": [0.18, 1.7, 12, null], "600 K": [0.17, 1.6, 12, null], "900 K": [0.16, 1.5, 12, null]}, "second": {"300 K": [0.18, 1.6, 12, null], "600 K": [0.16, 1.6, 12, null], "900 K": [0.15, 1.4, 11, null]}, "third": {"300 K": [0.17, 1.5, 11, null], "600 K": [0.15, 1.5, 11, null], "900 K": [0.14, 1.4, 11, null]}}, "undoped_seebeck_coefficient_microvolt_per_K": {"900 K": -550}, "undoped_seebeck_coefficient_with_scattering_by_density_of_states_microvolt_per_K": {"900 K": -756}, "undoped_seebeck_coefficient_by_axis_microvolt_per_K": {"best conducting": {"900 K": -533}, "second": {"900 K": -560}, "third": {"900 K": -558}}, "undoped_conductivity_over_relaxation_time_1e18_per_ohm_m_s": {"900 K": 0.0012}, "undoped_conductivity_over_relaxation_time_by_axis_1e18_per_ohm_m_s": {"best conducting": {"900 K": 0.0012}, "second": {"900 K": 0.0012}, "third": {"900 K": 0.0011}}, "undoped_carriers_of_each_sign_per_cm3": {"900 K": 6700000000000000.0}, "fermi_level_above_the_conduction_band_bottom_eV": {"300 K": [-0.01, 0.1, 0.41, null], "600 K": [-0.08, 0.08, 0.4, null], "900 K": [-0.17, 0.03, 0.38, null]}, "conductivity_mass_in_electron_masses": {"300 K": [0.16, 0.17, 0.24, null], "600 K": [0.17, 0.18, 0.25, null], "900 K": [0.19, 0.2, 0.25, null]}, "seebeck_mass_in_electron_masses": {"300 K": [0.15, 0.15, 0.19, null], "600 K": [0.16, 0.16, 0.19, null], "900 K": [0.16, 0.17, 0.19, null]}, "highest_power_factor_over_relaxation_time_1e10_W_per_m_K2_s": {"300 K": 1.5, "600 K": 4.2, "900 K": 7.5}, "doping_at_that_power_factor_per_cm3": {"300 K": 5e+18, "600 K": 2e+19, "900 K": 3e+19}, "seebeck_coefficient_at_that_power_factor_microvolt_per_K": {"300 K": -134, "600 K": -133, "900 K": -134}, "gap_of_these_bands_eV": 1.36}, "ground_state": {"method": "r²SCAN+rVV10", "program": "dft", "energy_above_hull_meV_per_atom": 7, "magnetic_order": "none"}, "notes_on_the_results": {"notes": ["The bands are r²SCAN's, corrected by a fit to HSE06's own levels at 53 k-points. Near the edges the fit misses a point that is left out of it by about 3 meV, on average.", "The bands have a gap of 1.36 eV, against a gap of 0.73 eV in r²SCAN with spin–orbit coupling.", "Within 0.3 eV of their bottom, the conduction bands have minima at Γ (one valley).", "The undoped values hang on the gap, and the coefficient above all on the assumption that electrons and holes have the same relaxation time. At 900 K they hold only for a perfect crystal, since a real one's defects can outnumber so few carriers. At 300 and 600 K the gap is too wide for the sums to give them.", "A null Seebeck coefficient at one doping is where the Fermi level would lie over 0.5 eV beyond the gap, which wasn't calculated."]}, "run_times": {"this_property": ["r²SCAN single point, 2 runs (8 atoms): 11 s (48 k-points) and 28 s (200 k-points) on 4 vCPUs (AMD EPYC).", "r²SCAN single point with band energies (8 atoms, 128 k-points, bands at 194 k-points): 14 s on 16 vCPUs (AMD EPYC).", "r²SCAN single point with band energies (8 atoms, 128 k-points, bands at 5 k-points): 16 s on 4 vCPUs (AMD EPYC).", "r²SCAN+SOC single point with band energies, 5 runs (8 atoms, 96 k-points): from 14 s (bands at 7 k-points) to 45 s (bands at 146 k-points) on 16 vCPUs (AMD EPYC), summing to 2.6 min.", "Gaussian-process model of a hybrid's correction to the bands, 3 runs: 2 s each on 4 vCPUs (AMD EPYC), summing to 6 s.", "HSE06+SOC single point with band energies, 2 runs (8 atoms, 16 k-points, light settings): 3.1 min (bands at 20 k-points) and 3.9 min (bands at 26 k-points) on 16 vCPUs (AMD EPYC).", "BoltzTraP2, band interpolation and Boltzmann transport (8 atoms, 10 bands, 358 irreducible k-points): 20 s on 4 vCPUs (AMD EPYC).", "BoltzTraP2, band interpolation and search for valleys (8 atoms, 10 bands, 358 irreducible k-points): 19 s on 4 vCPUs (AMD EPYC).", "Together these used 2.7 vCPU-hours."]}}